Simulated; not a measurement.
{"formula": "PtC4N2H16Cl6", "space_group": "Immm", "property": "refractive index and optical absorption", "method": {"name": "r²SCAN+rVV10 by independent particles, moved to HSE06's gap, without excitons, local fields, phonons or spin–orbit coupling", "program": "dft", "known_error": "In our tests on three crystals of molecules or rare-gas atoms the refractive index was 6 to 9% too high, partly because their relaxed cells are denser than the measured ones."}, "notes": ["If p, d or f levels of Pt form a band edge, spin–orbit coupling mixes them, which can brighten a weak or forbidden transition, though not one that parity forbids, and can shrink the spread between polarisations.", "If this gap lies between the filled and the empty d levels of Pt, excitations within that shell can absorb light far below it.", "The onsets rest on HSE06's gap, which is too narrow in such crystals, and leave out excitons, which lower a real edge and so take back much of that error, or reverse it. In our two tests, that gap lay 0.3 and 0.4 eV above the measured edge of absorption.", "Coordinates of k are in the reciprocal axes of the conventional cell.", "The remaining notes are on the crystal's structure and ground state.", "In a crystal of molecules, the gap in r²SCAN+rVV10 was typically 35 to 45% narrower than by G₀W₀ in our tests.", "With spin–orbit coupling a gap in r²SCAN+rVV10 is usually too narrow, so it needn't be nearer the real one than the gap without."], "caution": "Some of these results are doubtful; see the notes after them.", "values": {"refractive_index_at_long_wavelengths": 1.71, "electronic_permittivity": 2.91, "refractive_index_at_589_nm": 1.75, "refractive_index_at_589_nm_by_polarisation": {"along a": 1.76, "along b": 1.74, "along c": 1.74}, "birefringence_at_long_wavelengths": 0.019, "birefringence_at_589_nm": 0.026, "abbe_number": 22, "onset_of_direct_absorption_at_1_per_μm_eV": 3.85, "onset_above_band_gap_eV": 0.26, "onset_of_direct_absorption_at_10_per_μm_eV": 4.4, "direct_absorption_at_589_nm_per_μm": 0, "efficiency_of_an_ideal_solar_cell_0.5_μm_thick_by_direct_absorption_percent": 0.3}, "structure": {"cell": {"a": 6.924, "b": 9.946, "c": 11.095}, "sites": [["N", "4i", 0, 0, 0.2072], ["H", "8l", 0, 0.2111, 0.2209], ["H", "8m", 0.1179, 0, 0.1511], ["H", "16o", 0.1289, 0.1255, 0.3364], ["Pt", "2b", 0, 0.5, 0.5], ["C", "8l", 0, 0.1245, 0.2806], ["Cl", "4j", 0.5, 0, 0.2109], ["Cl", "8n", 0.2597, 0.1644, 0]], "relaxed_in": "r²SCAN+rVV10", "starting_structure": "a calculated one from the Materials Project"}, "ground_state": {"method": "r²SCAN+rVV10", "program": "dft", "energy_above_hull_meV_per_atom": 74, "magnetic_order": "none"}, "notes_on_the_results": {"notes": ["Every transition is moved up by 1.14 eV, which makes the least direct gap 3.59 eV, as in HSE06. That is also its band gap, to within 0.02 eV.", "The transition across r²SCAN+rVV10's least direct gap, at the zone-boundary point k = (0.5, 0.5, 0), is forbidden or nearly so: its Kane energy 2|p|²/m is under 0.01 eV. The first transition at that point whose mean Kane energy is 1 eV or more lies 2.30 eV higher.", "Some polarisation reaches 1 per μm at 3.80 eV, and at 4.44 eV all of them do, a spread of 0.64 eV. By axis, it is first reached at 3.80 eV along a, 3.91 eV along b and 4.44 eV along c.", "Up to 11 eV, the mean ε₂, smoothed by 0.1 eV, has peaks of 4.3 at 4.7 eV and 7.6 at 6.3 eV.", "Spin–orbit coupling, which is left out, narrows the least direct gap by 0.11 eV, and may move the onsets by as much."]}, "run_times": {"this_property": ["HSE06 single point (29 atoms, 32 k-points): 18 s on 16 vCPUs (AMD EPYC).", "r²SCAN+rVV10 single point with independent-particle optics (29 atoms, 45 k-points, 140 bands, k·p interpolation between the k-points): 81 s on 4 vCPUs (AMD EPYC).", "r²SCAN+rVV10 single point with independent-particle optics (29 atoms, 45 k-points, 1 k-point for the optics, 46 empty bands): 38 s on 4 vCPUs (AMD EPYC).", "Together these used 13 vCPU-minutes."]}}